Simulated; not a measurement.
{"property": "capture of carriers at a defect's level", "host": "3C-SiC", "formula": "SiC", "space_group": "F-43m", "defect": "F on a site of C", "symbol": "F_C", "level": "(+3/+2)", "series": ["Capture at the levels of F_C in 3C-SiC", "Capture at the (+3/+2) level of F_C in 3C-SiC, alone and with a neighbouring defect", "Capture at the (+3/+2) level of defects on a site of C in 3C-SiC", "Capture at the (+3/+2) level of F on a group-IV site, in several hosts"], "method": "Every value is calculated by DFT, and not measured, in our plane-wave PAW DFT code. Each is under its method's name: the screened hybrid HSE06; DD-r²SCAN, which is r²SCAN with a share of 1/ε∞ = 0.153 of unscreened exact exchange; the middle-range hybrid HISS; or plain r²SCAN, whose gap is too narrow. The cell has 216 sites, on r²SCAN's lattice, with a shifted 2×2×2 k-mesh and smooth cutoffs centred on 510 eV (HSE06 and HISS) and 570 eV (DD-r²SCAN and r²SCAN). Each charge's start came from a search of many sites, shapes and spins in r²SCAN and HSE06. HSE06 relaxed those starts. To find two states that a downhill path joins, one charge's structure is then given the other charge and relaxed. Each method relaxed both states at those spins, and followed each along the line through the minima, with closed shells kept unpolarised. Lower electronic states were searched for at both minima's structures, and not at the other points. The points take a looser SCF tolerance than the default, which moved a test's energy by under 0.2 meV. Where the carrier leaves its orbital on the defect, the difference of the two curves is extended as a straight line. Levels have Kumagai and Oba's correction (Phys. Rev. B 89, 195205), and count from that method's own band edges. The ions beyond the cell are added, as a second vibration that a point charge displaces, to the relaxation energies, Huang–Rhys factors, light, barriers and cross-sections. Cross-sections follow Alkauskas, Yan and Van de Walle (Phys. Rev. B 90, 075202), on each method's anharmonic curves. All take HSE06's electron–phonon coupling with the bands within 26 meV of the edge, uncorrected for the cell's charge, and a point charge's Sommerfeld factor at HSE06's harmonic mean mass. That analysis is by our own code. There is no spin–orbit coupling, dispersion term, vibrational entropy or narrowing of the gap by vibrations.", "lab_check": {"result": "This kind missed most of the marks that were set before it was compared with measurements. Only its levels passed. The figures are HSE06's, mostly for Si, Ge and GaN, and no gate oxide or silicon nitride was checked.", "levels": "Passed in HSE06 and DD-r²SCAN, and missed in the other two. 55 of 57 were found, and missed by 0.13 eV on average (10% of the gap), and by up to 0.67. DD-r²SCAN's missed by 0.13, HISS's by 0.18 and r²SCAN's by 0.28. Differences within a host missed by 0.14 eV, which is 90% of their mean size, though those over 0.2 eV had the right sign in 93% of pairs. The only three in oxides (Ga₂O₃ and ZnO) were all about 0.4 eV too shallow (34 to 71% of their depth). HSE06's gaps of GaN and AlN are 8% too narrow, and the other hybrids' 5 to 16% too wide. Oxides' gaps may be further off.", "relaxation_energies": "Missed. 20 were too large by 0.17 eV on average (53% of the measured mean), as an offset and not a factor, and the other hybrids' were larger still. In GaN about 0.07 eV of that comes from how the measured ones are defined. Changes within a host were good to 28%, and those over 0.1 eV had the right sign in 96% of pairs. Ten phonon energies were 37% too low, largely as they leave out the ions beyond the cell.", "light": "Missed. All 16 energies were too low, by 0.45 eV on average (17%; DD-r²SCAN's missed by 12% and HISS's by 11%) and by up to 1.3 in ZnO, though changes over 0.2 eV within a host all had the right sign. Ten widths in GaN were within 11% on average, but their order was unreliable.", "cross_sections": "Missed badly. 30 of 44 got a value. The 16 that release under three times their relaxation energy were off by a median factor of 10, and by up to 10⁵. The other 14 were off by a median factor of about 6,000, and by up to 10¹⁰ or more, nearly all too low, as were all 7 at attractive centres.", "barriers": "Missed. The cross-sections' own had a value for only 11, which missed by 0.02 eV on average, or as much as their size. Of the 16 classical barriers on the curves, 8 were under 0.1 eV, and the rest were 0.12 to 2.3 eV. So a high barrier or a small cross-section here doesn't show that the real capture is slow."}, "known_error": "A random sample, of 69 levels of 25 defects, was repeated in HSE06 in a cell about twice as large, at one k-point. In gaps over 2 eV the levels moved by 0.3% of the gap on average, the relaxation energies by 1.5% of their mean and the barriers by 5% of theirs. In narrower gaps those were 1.3%, 7% and 27%, the last mostly in a few cases. Cross-sections typically moved under twofold, but at worst by over 10⁵ (in Ge). By the later, fuller set of those repeats, about one in nine distances between the minima, and one in seven Huang–Rhys factors, moved by 10% or more. Searching 26 crossings in all coordinates changed their barriers by about 20% of their mean, and lowered 5 by over 0.1 eV. In a small cell, VASP's HSE06 repeated 172 sums of the two relaxation energies to 0.3% of their mean in the wider gaps, and to 0.5% in the narrower. In one more it ended in another electronic state, and was 55% higher. A barrier that rests on an extended curve is rough. Searching 47 defects again, with three times the random moves, found a state that was over 0.1 eV lower at 5 of their 154 stable charges (3%), all in oxides.", "definitions": "Q is the mass-weighted distance along the straight line from the higher charge's minimum (x = 0) to the lower's (x = 1). A charge's relaxation energy is its energy at the other's structure above its own minimum. Its phonon energy is from the cell's curvature along Q about that minimum, and its Huang–Rhys factor counts the phonons in its relaxation. A barrier on the curves is the least classical energy at which the two states meet, with the carrier at its band's edge. Tunnelling or a crossing off the line can make a real activation energy far lower, and a repulsive centre's field adds to it. Marcus's is (released − λ)²/4λ, for the mean relaxation energy λ, where the two are within twofold. A capture is inverted if it releases more than the final charge's relaxation energy. Light's energies are vertical ones, between the level and that band's edge. They're given where they lie in the gap and both charges keep the carrier on the defect, and don't show that it glows. A width is at half height, for a Gaussian. It takes one vibration along the line for all those in the cell, and so is narrower than they would give wherever soft and stiff ones both take part. A cross-section is for direct capture by many phonons alone, into one final structure, and is the coefficient over √(3kT/m), with the density-of-states mass. It leaves out capture through excited or hydrogen-like states, other vibrations, Auger capture and light, so a real one can be far larger. The carrier is taken to be in its band, though many oxides trap holes by themselves. A host's atom between the sites, with an empty site beside it, has sometimes just swung aside by about 1 Å, with its bonds whole. A small v is a vacancy.", "band_gap_eV": {"HSE06": 2.23, "DD-r²SCAN": 2.6, "HISS": 2.75, "r²SCAN": 1.72}, "level_above_valence_band_eV": {"HSE06": 1.1, "DD-r²SCAN": 1.29, "HISS": 1.55, "r²SCAN": 0.67}, "distance_between_the_minima_u½Å": {"HSE06": 0.52, "DD-r²SCAN": 0.59, "HISS": 0.57, "r²SCAN": 0.52}, "longest_move_of_an_atom_Å": {"HSE06": 0.09, "DD-r²SCAN": 0.1, "HISS": 0.1, "r²SCAN": 0.1}, "part_of_each_relaxation_energy_from_ions_beyond_the_cell_eV": 0.08, "states": [{"charge": 3, "net_spin_μB": 0, "structure_in_HSE06": "One F lies on a 4-fold site of C, with 4 Si at 1.88 to 2.32 Å.", "relaxation_energy_eV": {"HSE06": 0.18, "DD-r²SCAN": 0.21, "HISS": 0.21, "r²SCAN": 0.18}, "phonon_energy_meV": {"HSE06": 56, "DD-r²SCAN": 56, "HISS": 57, "r²SCAN": 54}, "Huang_Rhys_factor": {"HSE06": 2.5, "DD-r²SCAN": 3.0, "HISS": 2.9, "r²SCAN": 2.5}}, {"charge": 2, "net_spin_μB": 1, "structure_in_HSE06": "One F lies 0.31 Å from a 4-fold site of C, with 1 Si at 1.79 Å.", "relaxation_energy_eV": {"HSE06": 0.16, "DD-r²SCAN": 0.18, "HISS": 0.18, "r²SCAN": 0.16}, "phonon_energy_meV": {"HSE06": 53, "DD-r²SCAN": 50, "HISS": 52, "r²SCAN": 52}, "Huang_Rhys_factor": {"HSE06": 2.3, "DD-r²SCAN": 2.6, "HISS": 2.6, "r²SCAN": 2.2}}], "electron_capture": {"reaction": "F_C(+3) + e⁻ → F_C(+2)", "centre": "attractive", "energy_released_eV": {"HSE06": 1.12, "DD-r²SCAN": 1.31, "HISS": 1.2, "r²SCAN": 1.05}, "barrier_on_the_curves_eV": {"DD-r²SCAN": "not found, as too few points count"}, "Marcus's_barrier_eV": {"HSE06": 1.28, "DD-r²SCAN": 1.6, "HISS": 1.31, "r²SCAN": 1.16}, "emitted_light_eV": {"HSE06": 0.96, "DD-r²SCAN": 1.13, "HISS": 1.02, "r²SCAN": 0.89}, "its_width_at_0_K_eV": {"HSE06": 0.27, "DD-r²SCAN": 0.28, "HISS": 0.28, "r²SCAN": 0.27}, "absorbed_light_that_frees_the_carrier_eV": {"HSE06": 1.31, "DD-r²SCAN": 1.53, "HISS": 1.41, "r²SCAN": 1.23}, "no_cross_section": "No usable electron–phonon coupling was obtained."}, "hole_capture": {"reaction": "F_C(+2) + h⁺ → F_C(+3)", "centre": "repulsive", "energy_released_eV": {"HSE06": 1.1, "DD-r²SCAN": 1.29, "HISS": 1.55, "r²SCAN": 0.67}, "Marcus's_barrier_eV": {"HSE06": 1.24, "DD-r²SCAN": 1.53, "HISS": 2.37, "r²SCAN": 0.37}, "emitted_light_eV": {"HSE06": 0.92, "DD-r²SCAN": 1.08, "HISS": 1.34, "r²SCAN": 0.49}, "its_width_at_0_K_eV": {"HSE06": 0.3, "DD-r²SCAN": 0.32, "HISS": 0.32, "r²SCAN": 0.29}, "absorbed_light_that_frees_the_carrier_eV": {"HSE06": 1.27, "DD-r²SCAN": 1.47, "HISS": 1.73, "r²SCAN": 0.83}, "doubts_on_the_cross_section": "In HSE06 the capture releases over three times its relaxation energy, where one vibration gives far too little, and other routes usually take over. A point charge overstates the repulsion of so heavy or weakly screened a carrier.", "direct_multiphonon_cross_section_at_300_K_cm²": {"HSE06": "under 1e-24", "DD-r²SCAN": "under 1e-24", "HISS": "under 1e-24", "r²SCAN": 1.6e-22}, "in_HSE06": {"coupling_eV_per_u½Å": 0.0052, "coupling_taken_at": "F_C(+3)", "Sommerfeld_factor_at_300_K": 9.7e-05}}, "agreement_between_methods": {"the_level_lies": {"in the gap's lower half": "HSE06, DD-r²SCAN and r²SCAN", "in the gap's upper half": "HISS"}, "the_lower_barrier_on_the_curves_is": {"the hole's": "HSE06, HISS and r²SCAN"}, "the_electron's_capture_is": {"inverted": "HSE06, DD-r²SCAN, HISS and r²SCAN"}, "the_hole's_capture_is": {"inverted": "HSE06, DD-r²SCAN, HISS and r²SCAN"}, "range_of_λ_among_the_hybrids_as_percent_of_its_mean": 11}, "atoms_in_HSE06": {"orbital_that_takes_the_carrier": "By Löwdin's projections at x = 0.5 and one k-point, which can make like atoms differ, it has 15% on Si3 (mostly p), 15% on Si2 (mostly p), 13% on Si4 (mostly p) and 6% on Si1 (mostly p), and 8% on the half of the atoms that is furthest from the defect.", "bonds_and_near_distances_that_change_most_Å_from_+3_to_+2": ["Si1–F1 1.876 → 1.793", "Si7–C3 1.946 → 1.924", "C4–Si8 1.946 → 1.924", "Si9–C5 1.946 → 1.924", "C1–Si5 1.937 → 1.921", "Si6–C2 1.937 → 1.921"], "columns": "atom | place at x = 0, in Å from the defect's middle | move to x = 1, in Å | moments at x = 0 and 1, in μB | Bader charges likewise", "nearest_atoms": ["F1 | 0.00 0.00 0.00 | 0.05 0.05 -0.05 | 0.00 0.05 | -0.93 -0.96", "Si1 | 1.08 1.08 -1.08 | 0.00 0.00 0.00 | 0.00 0.04 | 2.91 2.92", "Si2 | -1.41 -1.41 -1.17 | 0.00 0.00 0.01 | 0.00 0.11 | 2.80 2.70", "Si3 | 1.17 -1.41 1.41 | -0.01 0.00 0.00 | 0.00 0.11 | 2.80 2.70", "Si4 | -1.41 1.17 1.41 | 0.00 -0.01 0.00 | 0.00 0.11 | 2.80 2.70", "C1 | 2.06 -0.11 2.31 | 0.00 0.00 0.01 | 0.00 0.01 | -2.84 -2.86", "C2 | -0.12 2.06 2.31 | 0.00 0.00 0.01 | 0.00 0.01 | -2.84 -2.86", "C3 | -2.30 -2.30 0.13 | -0.01 -0.01 0.00 | 0.00 0.01 | -2.84 -2.87", "C4 | -0.13 -2.30 2.30 | 0.00 -0.01 0.01 | 0.00 0.01 | -2.84 -2.87", "C5 | -2.30 -0.13 2.30 | -0.01 0.00 0.01 | 0.00 0.01 | -2.84 -2.87", "Si5 | 3.18 -1.23 3.43 | -0.01 0.00 -0.01 | 0.00 0.01 | 2.84 2.85", "Si6 | -1.23 3.18 3.43 | 0.00 -0.01 -0.01 | 0.00 0.01 | 2.84 2.85", "Si7 | -3.42 -3.42 -0.98 | 0.01 0.01 0.01 | 0.00 0.01 | 2.84 2.84", "Si8 | 0.98 -3.42 3.42 | -0.01 0.01 -0.01 | 0.00 0.01 | 2.84 2.84", "Si9 | -3.42 0.98 3.42 | 0.01 -0.01 -0.01 | 0.00 0.01 | 2.84 2.84"]}, "curves_in_HSE06": {"columns": "x | Q in u½Å | the cell's energy in eV above its own minimum, of F_C(+3) | of F_C(+2). Brackets mark a point that the curve leaves out, as one charge's electrons are changing their state there or before it, and a dash one that wasn't obtained.", "points": ["-5.26 | -2.71 | 2.600 | (3.165)", "-3.84 | -1.98 | 1.397 | (1.887)", "-2.48 | -1.28 | 0.593 | 0.982", "-1.17 | -0.60 | 0.135 | 0.388", "0.00 | 0.00 | 0.000 | 0.085", "0.25 | 0.13 | 0.006 | 0.048", "0.50 | 0.26 | 0.026 | 0.022", "0.75 | 0.39 | 0.058 | 0.005", "1.00 | 0.52 | 0.104 | 0.000", "2.27 | 1.17 | 0.567 | 0.154", "3.46 | 1.79 | 1.414 | 0.646", "4.49 | 2.31 | 2.563 | 1.457", "5.42 | 2.80 | 4.088 | 2.667"]}, "host_crystal": {"primitive_cell_Å": ["2.1783 -2.1783 0.0000", "-2.1783 0.0000 -2.1783", "2.1783 2.1783 0.0000"], "supercell_matrix": [[-3, 0, 3], [-3, 0, -3], [-3, -6, -3]], "nearest_image_Å": 13.1, "means_over_directions_in_r²SCAN": {"optical_permittivity": 6.55, "static_permittivity": 9.86, "mean_longitudinal_optical_phonon_meV": 121}, "masses_of_one_band_and_valley_in_HSE06": {"electron": {"density_of_states": 0.32, "harmonic_mean": 0.28}, "hole": {"density_of_states": 1.7, "harmonic_mean": 0.46}}}, "run_times": ["HSE06 relaxation and search for lower electronic states in our DFT code, 3 runs (216 atoms): 32 to 42 s each on one H100.", "HSE06 in our DFT code: both charges' relaxations, the points of both curves, and the searches for lower electronic states (216 atoms): 304 s on one H100.", "HSE06 relaxation of the perfect supercell, and band edges in the primitive cell, in our DFT code (216 atoms): 14 s on one H100.", "HSE06 electron–phonon couplings with the band edges in our DFT code (216 atoms): 206 s on one H100.", "DD-r²SCAN in our DFT code: both charges' relaxations, the points of both curves, and the searches for lower electronic states (216 atoms): 535 s on one H100.", "DD-r²SCAN relaxation of the perfect supercell, and band edges in the primitive cell, in our DFT code (216 atoms): 22 s on one H100.", "HISS in our DFT code: both charges' relaxations, the points of both curves, and the searches for lower electronic states (216 atoms): 372 s on one H100.", "HISS relaxation of the perfect supercell, and band edges in the primitive cell, in our DFT code (216 atoms): 24 s on one H100.", "r²SCAN in our DFT code: both charges' relaxations, the points of both curves, and the searches for lower electronic states (216 atoms): 2,395 s on 32 vCPUs (Intel Xeon 6975P-C).", "r²SCAN relaxation of the perfect supercell, and band edges in the primitive cell, in our DFT code (216 atoms): 56 s on 32 vCPUs (AMD EPYC 9755)."]}